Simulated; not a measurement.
{"material": "Bi(0001) on Si-ended CoSi(111) (FeSi structure)", "family": "metal films on silicides and a germanide", "design": {"metal": "Bi(0001)", "substrate": "CoSi(111):Si"}, "interface": "Bi(0001) on Si-ended CoSi(111) (FeSi structure)", "metal_structure": "α-arsenic", "model": "A clean film on a clean face, at 0 K. It is strained to a common cell with at least six of its atoms to a layer, and never to a smaller one or a multiple of that, even where the two lattices match, so it usually meets the face at many different sites. The work of adhesion is the work to part them, or twice the metal's surface energy if that is less. The contact angle follows from it by the Young–Dupré equation.", "method": "r²SCAN+rVV10 with PAW at 450 eV, in the DFT code. The learned potential PET-MAD searched for the face's reconstruction and the film's placing, and DFT relaxed the lowest that it found, with the ceramic's lower half held and the film's outer layers rigid. There is no dipole correction. The metal's surface energy is for the film's own strain, by r²SCAN+rVV10, with its own PAW datasets and a smooth cutoff centred on 330 eV. The crystal was strained in the plane as the film is, and its planes' spacing was relaxed. A slab of eight such planes, with one cell in the plane and so no room to reconstruct, was relaxed, and counted from that crystal. With no strain that method gives 0.31 J/m², against 0.31 at 450 eV in the DFT code. Each material's crystal, the ceramic's surface energy and an insulator's band edges were calculated once beforehand, and aren't among this design's timed runs. The crystals and edges are from the DFT code, and a surface energy whose method isn't given above is from the DFT code.", "check_against_measurements": {"summary": "No measurement of wetting was found for these crystals, so the values are unchecked. On insulating oxides and halides, the same method's changes were 0.73 J/m² off, against 0.84 for predicting none.", "properties": {}}, "warnings": ["This face's ending names its highest atoms, or an ionic crystal's highest cation, which needn't make up its whole outer plane.", "There is no spin–orbit coupling, which weakens the bonds of metallic bismuth, and lowers the conduction edge of a compound of lead or bismuth."], "caution": "Some of these results are doubtful; see the notes after them.", "work_of_adhesion_J_per_m2": 0.71, "work_to_part_J_per_m2": 1.52, "work_to_part_before_sides_relax_J_per_m2": 2.22, "work_to_part_by_PET_MAD_J_per_m2": 1.14, "given_back_as_sides_relax_J_per_m2": {"film": 0.61, "ceramic": 0.1}, "contact_angle_degrees": 0, "metal_surface_energy_J_per_m2": 0.35, "ceramic_surface_energy_mean_of_both_faces_J_per_m2": 2.83, "first_layer_above_highest_ceramic_atom_angstrom": 1.53, "first_layer_to_nearest_ceramic_atom": {"Bi–Co": {"least_angstrom": 2.47, "mean_angstrom": 2.6, "film_atoms": 7, "film_atoms_near_the_least": 7, "near_means_within_angstrom": 0.35}, "Bi–Si": {"least_angstrom": 2.91, "mean_angstrom": 3.21, "film_atoms": 7, "film_atoms_near_the_least": 4, "near_means_within_angstrom": 0.35}}, "in_the_top_angstrom_of_a_cell_of_the_bare_face": "1 Si and 3 Co", "area_angstrom2": 132.7, "film_principal_strains": [0.0348, 0.0348], "angle_as_laid_between_film_shortest_in_plane_bond_and_face_shortest_repeat_degrees": 19.1, "k_mesh": [3, 3, 1], "crystals": ["CoSi is indexed in P213, with a = 4.376 Å, as DFT relaxed it. It started from the Crystallography Open Database's entry 1010036, which PET-MAD relaxed first.", "Bi is indexed in R-3m, with a = 4.521 Å, c = 12.034 Å, as DFT relaxed it. It started from the Crystallography Open Database's entry 9009658, which PET-MAD relaxed first."], "structure_relaxed_by_PET_MAD": {"cell_angstrom": [[12.376, 0.0, 0.0], [6.188, 10.718, 0.0], [0.0, 0.0, 31.835]], "elements": ["Co", "Co", "Co", "Co", "Si", "Si", "Si", "Si", "Si", "Si", "Si", "Si", "Si", "Si", "Si", "Si", "Co", "Co", "Co", "Co", "Co", "Co", "Co", "Co", "Co", "Co", "Co", "Co", "Si", "Si", "Si", "Si", "Co", "Co", "Co", "Co", "Si", "Si", "Si", "Si", "Si", "Si", "Si", "Si", "Si", "Si", "Si", "Si", "Co", "Co", "Co", "Co", "Co", "Co", "Co", "Co", "Co", "Co", "Co", "Co", "Si", "Si", "Si", "Si", "Co", "Co", "Co", "Co", "Si", "Si", "Si", "Si", "Si", "Si", "Si", "Si", "Si", "Si", "Si", "Si", "Co", "Co", "Co", "Co", "Co", "Co", "Co", "Co", "Co", "Co", "Co", "Co", "Si", "Si", "Si", "Si", "Co", "Co", "Co", "Co", "Si", "Si", "Si", "Si", "Si", "Si", "Si", "Si", "Si", "Si", "Si", "Si", "Co", "Co", "Co", "Co", "Co", "Co", "Co", "Co", "Co", "Co", "Co", "Co", "Si", "Si", "Si", "Si", "Bi", "Bi", "Bi", "Bi", "Bi", "Bi", "Bi", "Bi", "Bi", "Bi", "Bi", "Bi", "Bi", "Bi", "Bi", "Bi", "Bi", "Bi", "Bi", "Bi", "Bi", "Bi", "Bi", "Bi", "Bi", "Bi", "Bi", "Bi", "Bi", "Bi", "Bi", "Bi", "Bi", "Bi", "Bi", "Bi", "Bi", "Bi", "Bi", "Bi", "Bi", "Bi"], "positions_angstrom": [[6.187, 3.572, 5.5], [9.281, 8.931, 5.5], [12.375, 3.572, 5.5], [15.469, 8.931, 5.5], [3.705, 0.265, 5.999], [6.799, 5.624, 5.999], [9.893, 0.265, 5.999], [12.987, 5.624, 5.999], [4.104, 3.075, 5.998], [7.198, 8.434, 5.998], [10.292, 3.075, 5.998], [13.386, 8.434, 5.998], [1.471, 2.016, 5.998], [4.565, 7.375, 5.998], [7.659, 2.016, 5.998], [10.753, 7.375, 5.998], [5.493, 1.392, 6.777], [8.587, 6.751, 6.777], [11.681, 1.392, 6.777], [14.775, 6.751, 6.777], [8.422, 4.06, 6.777], [11.516, 9.419, 6.777], [14.61, 4.06, 6.777], [17.704, 9.419, 6.777], [4.648, 5.263, 6.778], [7.742, 10.622, 6.778], [10.836, 5.263, 6.778], [13.93, 10.622, 6.778], [6.188, 3.572, 7.635], [9.282, 8.931, 7.635], [12.376, 3.572, 7.635], [15.47, 8.931, 7.635], [3.094, 1.786, 7.872], [6.188, 7.145, 7.872], [9.282, 1.786, 7.872], [12.376, 7.145, 7.872], [3.674, 3.917, 8.521], [6.769, 9.276, 8.521], [9.863, 3.917, 8.521], [12.957, 9.276, 8.521], [0.957, 1.223, 8.521], [4.052, 6.582, 8.521], [7.146, 1.223, 8.521], [10.24, 6.582, 8.521], [4.649, 0.217, 8.521], [7.743, 5.576, 8.521], [10.837, 0.217, 8.521], [13.931, 5.576, 8.521], [5.541, 4.988, 9.318], [8.635, 10.347, 9.318], [11.729, 4.988, 9.318], [14.823, 10.347, 9.318], [5.286, 2.304, 9.318], [8.38, 7.663, 9.318], [11.474, 2.304, 9.318], [14.568, 7.663, 9.318], [7.737, 3.426, 9.318], [10.831, 8.785, 9.318], [13.925, 3.426, 9.318], [17.019, 8.785, 9.318], [3.094, 1.786, 10.128], [6.188, 7.146, 10.128], [9.282, 1.786, 10.128], [12.376, 7.146, 10.128], [0.0, 0.0, 10.363], [3.094, 5.359, 10.363], [6.188, 0.0, 10.363], [9.282, 5.359, 10.363], [6.763, 2.106, 11.08], [9.862, 7.471, 11.077], [12.96, 2.109, 11.085], [16.05, 7.472, 11.088], [7.164, 4.802, 11.08], [10.26, 10.169, 11.086], [13.36, 4.804, 11.079], [16.444, 10.164, 11.088], [4.628, 3.799, 11.087], [7.725, 9.166, 11.077], [10.822, 3.801, 11.079], [13.915, 9.159, 11.089], [2.436, 3.177, 11.852], [5.526, 8.55, 11.862], [8.611, 3.174, 11.831], [11.715, 8.542, 11.814], [2.216, 0.521, 11.847], [5.308, 5.873, 11.81], [8.393, 0.511, 11.866], [11.506, 5.871, 11.83], [4.628, 1.658, 11.846], [7.728, 7.029, 11.828], [10.823, 1.659, 11.809], [13.924, 7.014, 11.862], [0.025, -0.027, 12.658], [3.061, 5.349, 12.665], [6.201, 0.029, 12.66], [9.284, 5.36, 12.613], [6.189, 3.552, 12.824], [9.268, 8.94, 12.821], [12.394, 3.584, 12.822], [15.469, 8.933, 12.888], [3.642, 0.347, 13.702], [6.774, 5.724, 13.651], [9.865, 0.33, 13.669], [12.94, 5.673, 13.711], [4.069, 2.982, 13.715], [7.181, 8.369, 13.708], [10.216, 3.003, 13.655], [13.344, 8.382, 13.68], [1.57, 2.028, 13.712], [4.627, 7.365, 13.67], [7.731, 2.032, 13.729], [10.855, 7.35, 13.664], [5.537, 1.4, 14.361], [8.677, 6.787, 14.271], [11.727, 1.46, 14.198], [14.786, 6.807, 14.381], [8.348, 4.129, 14.271], [11.438, 9.43, 14.211], [14.582, 4.09, 14.375], [17.652, 9.408, 14.381], [4.688, 5.193, 14.205], [7.733, 10.576, 14.364], [10.821, 5.168, 14.274], [13.966, 10.578, 14.399], [6.259, 3.654, 15.119], [9.335, 8.833, 15.109], [12.253, 3.563, 15.11], [15.478, 8.927, 15.208], [11.914, 0.648, 16.529], [16.285, 5.276, 16.553], [18.302, 8.19, 16.832], [21.663, 5.352, 16.481], [24.28, 10.234, 16.521], [25.852, 6.805, 16.833], [20.935, 0.745, 16.936], [20.938, 10.019, 17.402], [17.995, 2.626, 17.507], [19.104, 5.456, 18.498], [22.923, 3.096, 18.401], [23.032, 7.658, 18.292], [13.641, 3.621, 17.402], [27.892, 8.756, 18.326], [11.165, 0.17, 20.711], [15.585, 1.701, 20.711], [16.469, 6.294, 20.711], [20.005, 3.232, 20.711], [20.889, 7.826, 20.711], [24.425, 4.763, 20.711], [25.309, 9.357, 20.711], [12.933, 2.211, 22.324], [17.353, 3.743, 22.324], [18.237, 8.336, 22.324], [21.773, 5.274, 22.324], [22.657, 9.867, 22.324], [26.193, 6.805, 22.324], [20.889, 0.68, 22.324], [20.005, 10.378, 24.722], [18.237, 1.191, 24.722], [19.121, 5.784, 24.722], [22.657, 2.722, 24.722], [23.541, 7.315, 24.722], [14.701, 4.253, 24.722], [27.961, 8.846, 24.722], [11.165, 0.17, 26.335], [15.585, 1.701, 26.335], [16.469, 6.294, 26.335], [20.005, 3.232, 26.335], [20.889, 7.826, 26.335], [24.425, 4.763, 26.335], [25.309, 9.357, 26.335]]}, "structure_relaxed_by_DFT": {"cell_angstrom": [[12.376, 0.0, 0.0], [6.188, 10.718, 0.0], [0.0, 0.0, 31.835]], "elements": ["Co", "Co", "Co", "Co", "Si", "Si", "Si", "Si", "Si", "Si", "Si", "Si", "Si", "Si", "Si", "Si", "Co", "Co", "Co", "Co", "Co", "Co", "Co", "Co", "Co", "Co", "Co", "Co", "Si", "Si", "Si", "Si", "Co", "Co", "Co", "Co", "Si", "Si", "Si", "Si", "Si", "Si", "Si", "Si", "Si", "Si", "Si", "Si", "Co", "Co", "Co", "Co", "Co", "Co", "Co", "Co", "Co", "Co", "Co", "Co", "Si", "Si", "Si", "Si", "Co", "Co", "Co", "Co", "Si", "Si", "Si", "Si", "Si", "Si", "Si", "Si", "Si", "Si", "Si", "Si", "Co", "Co", "Co", "Co", "Co", "Co", "Co", "Co", "Co", "Co", "Co", "Co", "Si", "Si", "Si", "Si", "Co", "Co", "Co", "Co", "Si", "Si", "Si", "Si", "Si", "Si", "Si", "Si", "Si", "Si", "Si", "Si", "Co", "Co", "Co", "Co", "Co", "Co", "Co", "Co", "Co", "Co", "Co", "Co", "Si", "Si", "Si", "Si", "Bi", "Bi", "Bi", "Bi", "Bi", "Bi", "Bi", "Bi", "Bi", "Bi", "Bi", "Bi", "Bi", "Bi", "Bi", "Bi", "Bi", "Bi", "Bi", "Bi", "Bi", "Bi", "Bi", "Bi", "Bi", "Bi", "Bi", "Bi", "Bi", "Bi", "Bi", "Bi", "Bi", "Bi", "Bi", "Bi", "Bi", "Bi", "Bi", "Bi", "Bi", "Bi"], "positions_angstrom": [[6.187, 3.572, 5.5], [9.281, 8.931, 5.5], [12.375, 3.572, 5.5], [15.469, 8.931, 5.5], [3.705, 0.265, 5.999], [6.799, 5.624, 5.999], [9.893, 0.265, 5.999], [12.987, 5.624, 5.999], [4.104, 3.075, 5.998], [7.198, 8.434, 5.998], [10.292, 3.075, 5.998], [13.386, 8.434, 5.998], [1.471, 2.016, 5.998], [4.565, 7.375, 5.998], [7.659, 2.016, 5.998], [10.753, 7.375, 5.998], [5.493, 1.392, 6.777], [8.587, 6.751, 6.777], [11.681, 1.392, 6.777], [14.775, 6.751, 6.777], [8.422, 4.06, 6.777], [11.516, 9.419, 6.777], [14.61, 4.06, 6.777], [17.704, 9.419, 6.777], [4.648, 5.263, 6.778], [7.742, 10.622, 6.778], [10.836, 5.263, 6.778], [13.93, 10.622, 6.778], [6.188, 3.572, 7.635], [9.282, 8.931, 7.635], [12.376, 3.572, 7.635], [15.47, 8.931, 7.635], [3.094, 1.786, 7.872], [6.188, 7.145, 7.872], [9.282, 1.786, 7.872], [12.376, 7.145, 7.872], [3.674, 3.917, 8.521], [6.769, 9.276, 8.521], [9.863, 3.917, 8.521], [12.957, 9.276, 8.521], [0.957, 1.223, 8.521], [4.052, 6.582, 8.521], [7.146, 1.223, 8.521], [10.24, 6.582, 8.521], [4.649, 0.217, 8.521], [7.743, 5.576, 8.521], [10.837, 0.217, 8.521], [13.931, 5.576, 8.521], [5.541, 4.988, 9.318], [8.635, 10.347, 9.318], [11.729, 4.988, 9.318], [14.823, 10.347, 9.318], [5.286, 2.304, 9.318], [8.38, 7.663, 9.318], [11.474, 2.304, 9.318], [14.568, 7.663, 9.318], [7.737, 3.426, 9.318], [10.831, 8.785, 9.318], [13.925, 3.426, 9.318], [17.019, 8.785, 9.318], [3.094, 1.786, 10.128], [6.188, 7.146, 10.128], [9.282, 1.786, 10.128], [12.376, 7.146, 10.128], [0.0, 0.0, 10.363], [3.094, 5.359, 10.363], [6.188, 0.0, 10.363], [9.282, 5.359, 10.363], [6.764, 2.104, 11.08], [9.868, 7.468, 11.074], [12.964, 2.096, 11.082], [16.051, 7.466, 11.086], [7.162, 4.812, 11.074], [10.269, 10.178, 11.083], [13.359, 4.807, 11.078], [16.45, 10.164, 11.082], [4.617, 3.802, 11.083], [7.725, 9.166, 11.078], [10.815, 3.798, 11.073], [13.91, 9.162, 11.084], [2.434, 3.182, 11.847], [5.53, 8.542, 11.867], [8.613, 3.183, 11.831], [11.723, 8.551, 11.825], [2.22, 0.517, 11.851], [5.296, 5.876, 11.827], [8.398, 0.514, 11.854], [11.5, 5.869, 11.832], [4.633, 1.661, 11.85], [7.731, 7.026, 11.835], [10.828, 1.648, 11.813], [13.917, 7.018, 11.856], [0.025, -0.032, 12.664], [3.062, 5.354, 12.672], [6.201, 0.028, 12.674], [9.279, 5.362, 12.608], [6.186, 3.578, 12.82], [9.291, 8.931, 12.821], [12.373, 3.57, 12.819], [15.473, 8.935, 12.856], [3.676, 0.329, 13.696], [6.765, 5.714, 13.649], [9.887, 0.306, 13.674], [12.937, 5.664, 13.683], [4.07, 3.015, 13.693], [7.185, 8.375, 13.678], [10.226, 3.002, 13.632], [13.357, 8.411, 13.689], [1.55, 2.014, 13.683], [4.596, 7.366, 13.697], [7.727, 2.032, 13.685], [10.849, 7.358, 13.647], [5.524, 1.452, 14.345], [8.662, 6.78, 14.282], [11.721, 1.456, 14.211], [14.753, 6.809, 14.349], [8.359, 4.112, 14.273], [11.454, 9.422, 14.248], [14.551, 4.051, 14.341], [17.668, 9.387, 14.38], [4.676, 5.208, 14.249], [7.778, 10.572, 14.348], [10.821, 5.177, 14.269], [13.996, 10.604, 14.354], [6.278, 3.624, 15.122], [9.284, 8.83, 15.122], [12.265, 3.587, 15.129], [15.474, 8.926, 15.199], [11.736, 0.977, 16.638], [16.815, 5.198, 16.762], [18.371, 8.482, 16.828], [21.667, 5.314, 16.435], [23.961, 9.553, 16.759], [26.212, 6.592, 16.833], [20.506, 0.703, 16.878], [20.811, 10.545, 17.124], [17.568, 1.996, 17.076], [19.296, 5.81, 18.403], [22.375, 2.885, 18.287], [23.46, 7.024, 18.35], [14.14, 3.451, 17.102], [27.936, 8.832, 18.221], [11.117, 0.121, 20.44], [15.537, 1.652, 20.44], [16.421, 6.245, 20.44], [19.957, 3.183, 20.44], [20.841, 7.777, 20.44], [24.377, 4.714, 20.44], [25.261, 9.308, 20.44], [12.885, 2.162, 22.052], [17.305, 3.694, 22.052], [18.189, 8.287, 22.052], [21.725, 5.225, 22.052], [22.609, 9.818, 22.052], [26.145, 6.756, 22.052], [20.841, 0.631, 22.052], [19.957, 10.328, 24.451], [18.189, 1.142, 24.451], [19.073, 5.735, 24.451], [22.609, 2.673, 24.451], [23.493, 7.266, 24.451], [14.653, 4.204, 24.451], [27.913, 8.797, 24.451], [11.117, 0.121, 26.064], [15.537, 1.652, 26.064], [16.421, 6.245, 26.064], [19.957, 3.183, 26.064], [20.841, 7.777, 26.064], [24.377, 4.714, 26.064], [25.261, 9.308, 26.064]]}, "work_of_adhesion_is_capped": "The calculated work to part is larger than the metal's own work of cohesion, so the work of adhesion is the latter. The work to part is the interface's, and a margin of under about 0.1 J/m² doesn't settle which would break first.", "notes_on_the_results": {"warnings": ["The first layer's atoms have moved sideways against one another by 1.0 Å in rms, so that layer has turned or rearranged under the rest of the film, and the results are for that structure. In PET-MAD this placing takes 1.14 J/m² to part, against a median of 1.20 for all 16.", "To fit the cell, the film's area is enlarged by over 5%. The metal's surface energy is that strained film's. The comparison with measurements used unstrained ones, so it doesn't test this one.", "The work to part, the contact angle and any cap on the work of adhesion are the strained film's too. A thick film or a drop would shed the strain, and its values would need a less strained cell."]}, "run_times": ["search of a film's placings with PET-MAD (170 atoms): 228 s on 16 vCPUs (Intel Xeon).", "r²SCAN+rVV10 relaxation of a slab (170 atoms): 2,109 s on 60 vCPUs (Intel Xeon).", "r²SCAN+rVV10 relaxation of a slab, 5 runs (42 to 128 atoms): 48 to 828 s each on 16 vCPUs (AMD EPYC, Intel Xeon).", "r²SCAN+rVV10 relaxation of a metal's crystal and slab, 2 runs (2 atoms): 14 to 123 s each on 16 vCPUs (AMD EPYC, Intel Xeon)."]}